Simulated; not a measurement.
{"formula": "Li2MoO4", "space_group": "R-3", "property": "sound speeds, the Debye temperature, and rough estimates of the thermal conductivity", "method": {"name": "Christoffel's equation for sound, starting from the crystal as relaxed in vdW-DF2", "program": "VASP 6.6.1", "run_in": "vdW-DF2", "by_quantity": ["Debye temperature, longitudinal speed of sound, transverse speed of sound: vdW-DF2, from the elastic constants"], "in_general": "The elastic constants, from strained cells in the ground state's own method, give the speeds and the Debye temperature. Cahill's model gives the conductivity of a glass, and Slack's formula a rough one for the crystal, with no scattering calculated and the anharmonicity guessed from Poisson's ratio. In our test on 51 measured crystals, with r²SCAN's elastic constants, Slack's was typically off by a factor of 2.6, either way. The ground state's own program gives the stresses. Our own scripts fit the elastic constants to them, and apply the published formulas."}, "caution": "Some of these results are doubtful; see the notes after them.", "values": {"longitudinal_sound_speed_of_a_polycrystal_in_km/s": 4.95, "shear_sound_speed_of_a_polycrystal_in_km/s": 2.56, "Debye_mean_of_the_sound_speeds_in_km/s": 2.85, "highest_sound_speed_in_any_direction_in_km/s": 5.58, "lowest_sound_speed_in_any_direction_in_km/s": 2.34, "acoustic_impedance_of_a_polycrystal_in_MRayl": 14.5, "Debye_temperature_from_the_elastic_constants_in_K": 351, "least_lattice_thermal_conductivity_at_300_K_by_Cahill's_model_in_W/(m_K)": 0.87, "lattice_thermal_conductivity_at_300_K_by_Slack's_formula_in_W/(m_K)": 0.6}, "structure": {"cell": {"a": 14.543, "c": 9.702}, "sites": [["Li", "18f", 0.0172, 0.2104, 0.4143], ["Li", "18f", 0.0207, 0.213, 0.0847], ["Mo", "18f", 0.0168, 0.2126, 0.7496], ["O", "18f", 0.0006, 0.3274, 0.7486], ["O", "18f", 0.0853, 0.2113, 0.5952], ["O", "18f", 0.0868, 0.2126, 0.9036], ["O", "18f", 0.0963, 0.2098, 0.2496]], "relaxed_in": "vdW-DF2", "starting_structure": "a measured one from the Crystallography Open Database"}, "notes_on_the_results": {"notes": ["Sound, from the elastic constants by VASP's vdW-DF2: in a polycrystal 4.95 km/s lengthwise and 2.56 in shear, from a bulk modulus of 46.1 GPa, a shear modulus of 19.2 GPa and a density of 2.92 g/cm³. Its acoustic impedance is 14.5 MRayl.", "The three waves' speeds in km/s are 4.91, 2.48 and 2.35 along a; 5.58, 2.47 and 2.47 along c. Over all directions they range from 2.34 to 5.58.", "Debye temperature: 351 K, from a mean speed of 2.85 km/s, which is over the single crystal's directions and weights the slowest waves most.", "Cahill's model gives 0.87 W/(m K) at 300 K for the conductivity that its lattice would have as a glass, which is roughly the least that it could have.", "Slack's formula gives 0.62 W/(m K) at 300 K, for 42 atoms in the primitive cell and a Grüneisen parameter of 1.88, which is only guessed from Poisson's ratio, 0.32. No scattering of phonons was calculated. That is under the value for a glass, so one of the two estimates has failed here."]}, "run_times": {"this_calculation": ["The learned potential PET-OMat, finite-difference Hessian to precondition DFT's relaxation, 5 runs (42 atoms): 13 to 23 s each on 4 vCPUs (AMD EPYC), summing to 1.7 min.", "VASP, vdW-DF2 relaxation in a fixed cell for the elastic constants, 5 runs (42 atoms, 28 k-points): from 6.4 min (3 steps) to 26 min (4 steps) on 32 vCPUs, summing to 89 min.", "Together these used 47 vCPU-hours."]}}